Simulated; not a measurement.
{"formula": "Rb4La3SbS8", "space_group": "R-3m", "property": "Bader charges", "method": {"name": "r²SCAN+rVV10, with Bader's analysis of the density", "program": "our DFT code", "known_error": "In our tests on over 100 crystals, our DFT code's and VASP's mean charges of an element differed by 0.01 e in the median, and by about 0.3 e at most, in perchlorates, where our DFT code's match a calculation with all the electrons."}, "notes": ["Sites are numbered by element in the order of the structure's list, and are given only where an element's atoms differ by 0.05 e or more.", "A Bader charge is not an oxidation state: in a salt it's usually smaller, and in an alloy it also counts how the atoms share the space.", "Our own script averages the atoms' charges, and gives any maximum of the density on a bond between two like atoms of a non-metal or metalloid to those atoms.", "The values leave out spin–orbit coupling.", "The remaining notes are on the crystal's structure and ground state.", "The gap in r²SCAN+rVV10 is typically 20 to 30% too narrow, by our tests."], "structure": {"cell": {"a": 8.481, "c": 22.777}, "sites": [["Rb", "3a", 0, 0, 0], ["Rb", "9e", 0.5, 0, 0], ["La", "9d", 0.5, 0, 0.5], ["Sb", "3b", 0, 0, 0.5], ["S", "6c", 0, 0, 0.2342], ["S", "18h", 0.162, 0.838, 0.5662]], "relaxed_in": "r²SCAN+rVV10", "starting_structure": "a calculated one from the Alexandria database"}, "values": {"mean_charges_e": {"Rb": 0.8, "La": 1.91, "Sb": 1.29, "S": -1.28}, "charges_of_unlike_sites_e": {"S1": -1.36, "S2": -1.25}, "mean_basin_volumes_Å3": {"Rb": 28.2, "La": 21.5, "Sb": 21.6, "S": 34.2}}, "ground_state": {"method": "r²SCAN+rVV10", "program": "our DFT code", "energy_above_hull_meV_per_atom": 25, "magnetic_order": "none"}, "run_times": {"this_property": ["Our DFT code, r²SCAN+rVV10 single point with Bader charges (16 atoms, 108 k-points): 18 s on 16 vCPUs (Intel Xeon)."]}}